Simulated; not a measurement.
{"formula": "BaMg2P2", "space_group": "P-3m1", "property": "surface energy and band edges", "of": {"face": "(0 0 0 1)", "termination": "half a plane of Ba, with P at 2.10 Å beneath it as cut"}, "method": {"name": "r²SCAN+rVV10 on a slab, with HSE06 for the band edges that are marked so", "program": "dft", "known_error": "In our tests on ten faces, ionisation energies were on average 0.4 eV off in HSE06 and 0.8 in r²SCAN, and up to 1.1 and 1.7 too low (MgO), and seven faces' affinities 0.3 and 0.4 eV off on average, and up to 0.9 and 1.2; the surface energy is untested."}, "notes": ["The band edges are the crystal's own, and leave out the face's states in the gap.", "The cut leaves half of one plane on each side, and a face that ends in a whole plane can have very different values.", "The cut breaks 18.3 Ba–P (3.27 Å) bonds per nm², for the two new faces together.", "The slab is bare and stoichiometric. A learned potential (PET-OMat) chose its cut and starting positions, from which r²SCAN+rVV10 relaxed it, with its middle held. A reconstruction may have been missed.", "The remaining notes are on the crystal's structure and ground state.", "The gap in r²SCAN+rVV10 is typically 20 to 30% too narrow, by our tests."], "caution": "Some of these results are doubtful; see the notes after them.", "values": {"surface_energy_J_per_m2": 1.05, "ionisation_energy_eV": 1.62, "electron_affinity_eV": 0.17, "ionisation_energy_hse06_eV": 1.71, "electron_affinity_hse06_eV": -0.08, "gap_at_face_eV": 0.71, "empty_surface_states_below_conduction_bottom_eV": 0.74, "tensile_surface_stress_averaged_over_directions_N_per_m": 0.1, "outer_atoms_move_out_from_slab_middle_A": {"Ba": -0.42}}, "structure": {"cell": {"a": 4.354, "c": 7.581}, "sites": [["Ba", "1a", 0, 0, 0], ["Mg", "2d", "1/3", "2/3", 0.3772], ["P", "2d", "1/3", "2/3", 0.7231]], "relaxed_in": "r²SCAN+rVV10", "starting_structure": "a calculated one from the Materials Project", "slab": {"atoms": 30, "thickness_A": 22.7, "surface_cell": {"a": 4.35, "b": 7.54, "gamma": 90.0}}}, "ground_state": {"method": "r²SCAN+rVV10", "program": "dft", "energy_above_hull_meV_per_atom": 0, "magnetic_order": "none"}, "notes_on_the_results": {"notes": ["The ionisation energy lies outside the usual range, so it may be wrong.", "The lowest of the face's empty states lies only 0.91 eV under the vacuum level, and so may reach well outside the face.", "Another cut of this face gives 0.89 J/m²."]}, "run_times": {"this_property": ["The learned potential PET-OMat, first guess at the structure, which DFT may not use (5 atoms): 10 s on 4 vCPUs (Intel Xeon).", "The learned potential PET-OMat, screening and relaxations of candidate slabs, 3 runs (at most 128 atoms): from 21 s (1 face) to 1.9 min (12 faces) on 16 vCPUs (Intel Xeon), summing to 2.8 min.", "r²SCAN+rVV10 relaxation in a fixed cell (25 atoms, 8 k-points, cell with vacuum, 4 steps): 11 s on 16 vCPUs (AMD EPYC).", "r²SCAN+rVV10 single point (25 atoms, 15 k-points, cell with vacuum): 7 s on 16 vCPUs (AMD EPYC).", "r²SCAN+rVV10 single point (5 atoms, 120 k-points): 12 s on 4 vCPUs (Intel Xeon Platinum 8175M).", "r²SCAN+rVV10 relaxation in a fixed cell, 3 runs (cell with vacuum): from 7 s (15 atoms, 16 k-points, 2 steps) to 54 s (35 atoms, 8 k-points, 4 steps) on 4 vCPUs, summing to 75 s.", "r²SCAN+rVV10 relaxation in a fixed cell, 4 runs (cell with vacuum): from 18 s (20 atoms, 12 k-points, 5 steps) to 32 s (30 atoms, 18 k-points, 4 steps) on 16 vCPUs (Intel Xeon), summing to 96 s.", "r²SCAN+rVV10 single point, 9 runs: from 4 s (10 atoms, 25 k-points, cell with vacuum) to 46 s (35 atoms, 15 k-points, cell with vacuum) on 4 vCPUs, summing to 2.0 min.", "r²SCAN+rVV10 single point, 5 runs (cell with vacuum): from 12 s (20 atoms, 28 k-points) to 22 s (30 atoms, 28 k-points) on 16 vCPUs (Intel Xeon), summing to 83 s.", "r²SCAN+rVV10 single point with band energies, 4 runs (cell with vacuum): from 6 s (15 atoms, 25 k-points, bands at 16 k-points) to 65 s (35 atoms, 15 k-points, bands at 32 k-points) on 16 vCPUs (Intel Xeon), summing to 3.0 min.", "r²SCAN+rVV10 single point with band energies, 2 runs (5 atoms, bands at 1 k-point): 3 s (144 k-points) and 4 s (75 k-points) on 4 vCPUs.", "HSE06 single point (5 atoms, 144 k-points): 6 s on 16 vCPUs (AMD EPYC).", "HSE06 single point, 4 runs (cell with vacuum): from 8 s (10 atoms, 9 k-points) to 80 s (40 atoms, 4 k-points) on 16 vCPUs (Intel Xeon), summing to 3.6 min.", "Together these used 3.7 vCPU-hours.", "These runs were for 4 cuts of its faces together."]}}